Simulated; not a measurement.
{"formula": "YTe5", "space_group": "Cmcm", "property": "optical response and colour of a metal", "method": {"name": "r²SCAN+rVV10", "program": "dft", "known_error": "In our tests on 21 metals, its reflectance near 633 nm missed the measured one by 4 percentage points in the median, but by 19 to 28 in copper, TiN and AuAl₂, and in an earlier test by 38 in VN."}, "notes": ["The spectrum is that of independent particles, without local fields or spin–orbit coupling. The free electrons' damping isn't calculated, but taken as 0.1 eV. The transitions between bands are smeared by 0.1 eV, and their lifetimes, which would smooth peaks and dips, are left out.", "Local fields would change ε most for light polarised perpendicular to its layers.", "The lowest plasmon is taken as the first energy at which ε₁ rises through zero with an ε₂ under 2, or under 5 if that zero is sharp. The strongest peak of energy loss can lie far higher. Over 8 eV ε₁ often grazes zero, so the plasmon can be many eV wide, and another zero could have counted. Its energy hasn't been tested against measurement."], "structure": {"cell": {"a": 3.962, "b": 15.798, "c": 13.77}, "sites": [["Y", "4c", 0, 0.1773, 0.25], ["Te", "4c", 0, 0.8282, 0.25], ["Te", "8f", 0, 0.2889, 0.0642], ["Te", "8f", 0, 0.4496, 0.6509]], "relaxed_in": "r²SCAN+rVV10", "starting_structure": "a calculated one from the Alexandria database"}, "values": {"unscreened_plasma_energy_of_free_electrons_eV": 3.49, "least_unscreened_plasma_energy_over_polarisations_eV": 0.28, "polarisation_of_plasmon_and_onset": "along a", "lowest_plasmon_eV": 16.22, "interband_onset_eV": null, "reflectance_percent": {"450 nm": 36, "550 nm": 49, "633 nm": 52, "650 nm": 52}, "permittivity_at_633_nm": {"ε1": -3.3, "ε2": 7.6}, "interband_ε2": {"0.5 eV": 17, "0.75 eV": 15, "1 eV": 14, "1.25 eV": 26, "1.5 eV": 14, "2 eV": 6.9, "3 eV": 5.2, "5 eV": 8.8}, "plasmonic_quality_−ε1/ε2_at_633_nm": 0.44, "colour_CIELAB": {"L*": 75, "a*": 0, "b*": 14, "C*": 14}, "sunlight_absorbed_by_an_opaque_piece_percent": 51, "daylight_through_a_10_nm_film_percent": 49, "width_of_hyperbolic_range_eV": 1.04, "absorption_of_a_small_sphere_in_water_um2_per_um3": {"400 to 700 nm": 26, "700 to 1350 nm": 4.0}, "mean_interband_ε2_from_800_to_2500_nm": 17}, "ground_state": {"method": "r²SCAN+rVV10", "program": "dft", "energy_above_hull_meV_per_atom": 102, "magnetic_order": "none"}, "notes_on_the_results": {"notes": ["A reflectance is a flat surface's at normal incidence, and the colour is that of its mirror reflection in daylight. They and ε are means over polarisations. The film is free-standing, and the sunlight is AM1.5G. The sphere is far smaller than the wavelength, and a value for a range is a mean over photon energy.", "The crystal is so anisotropic that the film is calculated from the whole tensor of ε, and not from its mean. The film's value is the daylight that passes through flat grains which are much wider than the wavelength, averaged over all their orientations, for unpolarised light that falls face on. A single crystal 10 nm thick would pass 35 to 62%, depending on its orientation. A film whose grains are far smaller than its thickness would pass 49%, by Bruggeman's effective medium. We haven't tested either model of the grains against a measured film, and grains of a size between them can give a value outside both.", "The free electrons' plasma energy is 3.49 eV (4.9 along a, 0.3 along b and 3.5 along c). The plasmon is given for light polarised along a, where the crystal conducts best. That polarisation's ε₁ first rises through zero at 3.28 eV, but with an ε₂ of 2.8 that is too damped to count as a plasmon. With such a loss a zero counts only if its width is under a fifth of its energy, and this one's width is 1.38 eV. The lowest zero that is sharp, or has little loss, is the plasmon at 16.22 eV.", "Up to 8 eV, the mean ε₂ of the transitions between bands has local peaks of 27 at 1.3 eV and 8.8 at 5.0 eV. For light polarised along a, the ε₂ of the transitions between bands is already over 1 at 0.3 eV, the lowest energy that is looked at, so no onset is given. A clear window, in which it stays under 1 just above the plasmon, is looked for only where the plasmon lies under 5 eV.", "At 633 nm, by axis, ε is −9.1 + 8.0i along a, 8.2 + 1.5i along b and −9.0 + 13i along c. Depending on the polarisation, it reflects 69% along a, 24% along b and 64% along c, a contrast of 45 points.", "Between 0.5 and 5 eV, a small sphere of it in water absorbs with its most prominent peak at 2.60 eV, where its cross-section for each volume is 37 μm² per μm³ and ε is −3.1 + 3.6i for the polarisation that absorbs most. The sphere's plasmon needs ε₁ near −3.5 and a small ε₂.", "From 1.43 eV to 2.47 eV the crystal is hyperbolic: ε₁ is negative for one polarisation and positive for another, and in both larger in size than ε₂. The loss matters least at 2.16 eV, where ε is −7.1 + 5.6i along a, 8.6 + 1.8i along b and −6.7 + 8.4i along c. Its lower end is set by the negative ε₁, and just beyond it ε is −18 + 18i along a. Its upper end is set by the negative ε₁, and just beyond it ε is −4.0 + 4.0i along a. The next widest such range is from 0.30 to 0.96 eV."]}, "run_times": {"this_property": ["r²SCAN+rVV10 single point with independent-particle optics (12 atoms, 180 k-points, 90-point k-mesh for the optics, 216 bands, k·p interpolation between the k-points): 1.7 min on 16 vCPUs (Intel Xeon)."]}}